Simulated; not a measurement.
{"formula": "Ni2Ge(BO3)2", "space_group": "R-3", "property": "Bader charges", "method": {"name": "r²SCAN+U+rVV10 (U = 2.4 eV on Ni), with Bader's analysis of the density", "program": "our DFT code", "known_error": "In our tests on over 100 crystals, our DFT code's and VASP's mean charges of an element differed by 0.01 e in the median, and by about 0.3 e at most, in perchlorates, where our DFT code's match a calculation with all the electrons."}, "notes": ["A Bader charge is not an oxidation state: in a salt it's usually smaller, and in an alloy it also counts how the atoms share the space.", "Our own script averages the atoms' charges, and gives any maximum of the density on a bond between two like atoms of a non-metal or metalloid to those atoms.", "The remaining notes are on the crystal's structure and ground state.", "In our tests on oxides of divalent Mn or Ni, the gap in r²SCAN with a U was mostly too narrow, by up to 1.8 eV.", "r²SCAN+U+rVV10 can choose the wrong magnetic order, or give one to a crystal that really has none."], "caution": "The crystal's structure or ground state is in some doubt; see the notes after the results.", "structure": {"cell": {"a": 4.733, "c": 17.19}, "sites": [["Ni", "6c", 0, 0, 0.1744], ["Ge", "3a", 0, 0, 0], ["B", "6c", 0, 0, 0.4272], ["O", "18f", 0.0104, 0.2978, 0.5714]], "relaxed_in": "r²SCAN+U+rVV10 (U = 2.4 eV on Ni)", "starting_structure": "a calculated one from the Alexandria database"}, "values": {"mean_charges_e": {"Ni": 1.34, "Ge": 1.41, "B": 2.4, "O": -1.48}, "mean_basin_volumes_Å3": {"Ni": 8.5, "Ge": 14.8, "B": 1.6, "O": 12.7}}, "ground_state": {"method": "r²SCAN+U+rVV10", "program": "our DFT code", "energy_above_hull_meV_per_atom": 237, "magnetic_order": "antiferromagnetic"}, "notes_on_the_results": {"notes": ["The remaining notes are on the crystal's structure and ground state.", "The crystal's relaxation began in space group P-3 with 11 atoms in the primitive cell, and didn't keep that symmetry.", "The lowest calculated mixture of competing phases rests on the fitted energy of Ni, with which that metal's compounds are usually off by 0.1 eV for each of its atoms, and seldom by over 0.3. Alloys and other metal-rich compounds of Ni are left out in r²SCAN+U+rVV10, and one of them might lower the mixture."]}, "run_times": {"this_property": ["Our DFT code, r²SCAN+U+rVV10 single point with Bader charges (22 atoms, 256 k-points, spin-polarised): 1.9 min on 16 vCPUs (AMD EPYC)."]}}